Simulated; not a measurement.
{"formula": "RbZnCrCl6", "space_group": "P312", "property": "magnetocrystalline anisotropy and orbital moments", "method": {"name": "r²SCAN with spin–orbit coupling, in the projected form, by second variation", "program": "dft", "known_error": "On insulators with first-row d³ or high-spin d⁵ ions in our tests, it missed the measured anisotropy by up to 0.35 meV per magnetic atom. On eight of those in the DFT code, second variation missed by up to 0.13 meV, which was half of that crystal's measured value, and gave the wrong sign for one with a tiny anisotropy. r²SCAN has no unique form for spins that can tilt. On 60 random magnets with small cells, in the DFT code but with older PAW data and coarser k-meshes, the spin–orbit part in its multicollinear form, which we trust less, differed from the projected form's by a median of 21%, and had the other sign for 6. In the projected form, second variation came within 10% of self-consistent runs for 56 of the 58 of those that had both."}, "notes": ["These values belong to the calculated collinear order, which may well not be the real one, and another order would have others.", "The anisotropy is for 0 K, and includes the dipolar energy. We haven't tested the orbital moments against measurements.", "The remaining notes are on the crystal's structure and ground state.", "In our tests on five chlorides and bromides, the gap in r²SCAN with a U was up to 1.5 eV too narrow.", "r²SCAN+U+rVV10 can choose the wrong magnetic order, or give one to a crystal that really has none."], "caution": "Some of these results are doubtful; see the notes after them.", "structure": {"cell": {"a": 6.214, "c": 7.309}, "sites": [["Rb", "1a", 0, 0, 0], ["Zn", "1d", "1/3", "2/3", 0.5], ["Cr", "1f", "2/3", "1/3", 0.5], ["Cl", "6l", 0.3709, 0.011, 0.3138]], "relaxed_in": "r²SCAN+U+rVV10 (U = 1 eV on Cr)", "starting_structure": "a calculated one from the Alexandria database"}, "values": {"anisotropy_constant_MJ_per_m3": -0.0073, "anisotropy_energy_meV_per_magnetic_atom": -0.011, "easy_plane_at_right_angles_to": "c", "direction_is_clear_of_the_known_error": false, "spin_magnetisation_T": 0.14, "orbital_moments_μB": {"spins along c": {"Cr": -0.016}, "spins along [1 −1 0]": {"Cr": -0.017}}}, "ground_state": {"method": "r²SCAN+U+rVV10", "program": "dft", "energy_above_hull_meV_per_atom": 37, "magnetic_order": "ferromagnetic", "kind_of_order_is_decided_in_this_method": false}, "notes_on_the_results": {"notes": ["Spin–orbit coupling is added to the collinear state by second variation. In r²SCAN the spin moments within atomic spheres are Cr 2.70 μB. This calculation leaves out the U, so its moments and gap differ from the ground state's. Without spin–orbit coupling, and on a rough k-mesh, the gap is about 2.8 eV.", "The spins come out lying in the plane at right angles to c. Along c they cost 0.0111 meV per magnetic atom more, so K = −0.0073 MJ/m³, to within about 0.0002 from the k-points and their smearing. K is less than semilocal functionals usually miss by in an insulator, so which direction is easier isn't settled.", "In meV per magnetic atom, the energy along [1 −1 0] less that along c is made of −0.0069 from spin–orbit coupling in second variation and −0.0042 from the dipolar fields between the atoms (without a sample's shape). Half the change in each element's spin–orbit energy is Rb −0.0005, Zn +0.0001, Cr −0.0092, Cl +0.0027. That splits what two elements cause together equally between them, and would add up to the first part if second order were exact.", "Orbital moments are means over a site's atoms, projected on orthogonalised (Löwdin) atomic orbitals, in second variation, and positive where parallel to the atom's spin.", "The anisotropy field 2|K|/M would be 0.128 T, but no field, magnetic hardness or energy product is given as a value, since K's sign isn't settled.", "The dipolar part is summed over the spin density of the run without spin–orbit coupling. It leaves out each atom's field on itself, taking an atom to be all the points that lie nearest to it.", "In its projected form, r²SCAN sees the spin density only along the direction that is being tested, so a tilt of the spins away from that direction has no exchange field.", "The finest k-mesh has 512 points, with a smearing of 0.05 eV. The directions are compared by their free energies at that smearing. The PAW data and the cutoff, of 528 eV, are the defaults of the DFT code.", "The remaining notes are on the crystal's structure and ground state.", "The magnetic order is undecided, since the lowest states are too close to rank with confidence.", "The gap depends on the order: in r²SCAN+U+rVV10 and on the same k-points, another state, with opposed spins and no net moment, has a gap that is 0.08 eV wider."]}, "run_times": {"this_property": ["r²SCAN single point (9 atoms, 4×4×4 k-mesh, spin-polarised): 12 s on 4 vCPUs (Intel Xeon).", "NumPy and SciPy, dipolar sum over the spin density: 8 s on 4 vCPUs (Intel Xeon).", "r²SCAN single point with force-theorem magnetic anisotropy, continued from the converged state (9 atoms, 4×4×4 k-mesh, 8×8×8 k-mesh for the non-self-consistent bands, spin-polarised): 65 s on 4 vCPUs (Intel Xeon).", "Together these used 5.7 vCPU-minutes."]}}